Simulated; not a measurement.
{"material": "amorphous As₂₉Sb₂₄Se₄₇", "family": "chalcogenide glasses", "design": {"Ge": 0, "As": 29, "Sb": 24, "Si": 0, "Ga": 0, "chalcogens": {"Se": 100}}, "nominal_atomic_percent": {"As": 29, "Sb": 24, "Se": 47.0}, "method": "One small cell of this glass, which a learned potential quenched from the melt. r²SCAN-D3 in the DFT code relaxed the atoms without spin, in a cell whose volume the potential had set, and HSE06 was run on the result. A gap lies between a cell's highest filled and lowest empty levels at Γ. The gap without tail states leaves about four orbitals per hundred atoms out of each band. The formation energy is from the elements' crystals, with no correction. The quench is many orders of magnitude faster than any real melt's, and the glass has no hydrogen or pores, so a deposited film may be denser or lighter. This composition may crystallise or unmix when it is really melted. In tests r²SCAN-D3 lowered the potential's resting cells by 20 to 75 meV/atom, so the potential's structures are approximate. No glass with Sb and without Ge was compared with measurements. In such selenides this potential has given Sb four Se at 2.72 Å, where measured Ge–Ga–Sb–Se glasses have three at 2.58 Å, so this network may be its artefact.", "check_against_measurements": "None of these values has been checked against measurements.", "atoms_in_the_cell": {"As": 23, "Sb": 19, "Se": 37}, "shows_crystalline_order": false, "formation_energy_ev_per_atom": -0.073, "r2scan_gap_ev": 0.871, "r2scan_gap_without_tail_states_ev": 1.469, "hse06_gap_ev": 1.204, "hse06_gap_without_tail_states_ev": 1.864, "relaxation": {"converged": true, "steps": 14, "energy_change_ev": -2.442, "largest_force_left_ev_per_angstrom": 0.034}, "structure_from_the_learned_potential": {"cubic_cell_side_angstrom": 13.361, "positions_angstrom": {"As": [[11.825, 2.124, 0.203], [0.016, 0.543, 12.443], [4.428, 8.288, 2.047], [10.931, 11.266, 8.066], [0.341, 8.55, 7.663], [3.279, 6.209, 1.275], [3.69, 8.338, 11.573], [7.023, 1.588, 1.55], [12.948, 0.87, 8.61], [8.325, 11.53, 10.642], [1.864, 2.025, 13.152], [13.227, 1.987, 6.389], [6.011, 0.72, 3.65], [13.153, 12.064, 7.402], [0.731, 9.549, 9.86], [11.754, 9.186, 9.077], [9.636, 1.439, 5.513], [5.312, 9.146, 13.251], [0.241, 3.883, 0.032], [7.596, 2.812, 5.009], [5.185, 9.392, 9.878], [3.521, 5.324, 3.629], [0.038, 6.334, 8.773]], "Sb": [[4.327, 6.202, 8.348], [13.29, 4.122, 2.688], [6.734, 6.941, 2.764], [2.28, 12.716, 3.858], [9.858, 10.076, 5.865], [6.344, 10.574, 4.71], [4.003, 11.528, 12.851], [1.584, 8.809, 3.312], [3.065, 0.766, 6.482], [6.177, 3.548, 11.838], [9.605, 3.198, 9.749], [2.598, 2.891, 10.69], [9.864, 12.926, 0.187], [0.255, 12.158, 1.108], [8.533, 5.274, 5.927], [9.947, 5.234, 13.235], [11.912, 6.787, 5.222], [8.881, 8.756, 13.271], [6.447, 1.888, 7.573]], "Se": [[6.34, 6.584, 5.35], [12.584, 13.215, 5.334], [7.518, 10.178, 6.989], [10.448, 12.658, 11.018], [11.13, 7.495, 0.327], [8.962, 0.574, 7.635], [2.274, 3.273, 3.366], [7.954, 9.211, 3.093], [11.332, 10.891, 0.838], [7.855, 12.594, 3.985], [7.517, 11.867, 12.887], [11.132, 3.238, 6.325], [5.186, 2.959, 0.858], [10.643, 5.364, 10.728], [2.072, 6.798, 4.917], [1.031, 6.986, 1.253], [4.347, 6.12, 10.984], [9.944, 5.873, 3.75], [12.288, 1.676, 2.546], [4.238, 11.549, 10.222], [7.619, 6.407, 12.965], [8.487, 2.325, 11.983], [1.606, 10.501, 12.969], [8.957, 9.19, 10.654], [5.233, 12.873, 7.02], [0.674, 7.346, 10.886], [10.12, 7.701, 6.965], [1.885, 0.752, 9.302], [12.34, 9.029, 4.014], [7.488, 4.352, 8.718], [8.376, 3.242, 2.673], [2.504, 10.582, 5.235], [4.536, 12.436, 2.523], [4.196, 3.073, 6.668], [1.93, 5.078, 8.018], [3.863, 8.734, 7.971], [4.879, 1.628, 10.632]]}}, "structure_relaxed_by_dft": {"cubic_cell_side_angstrom": 13.361, "positions_angstrom": {"As": [[11.949, 2.071, 0.06], [0.458, 0.721, 12.464], [4.511, 8.367, 2.11], [10.822, 11.247, 8.388], [0.132, 8.807, 7.474], [3.48, 6.214, 1.424], [3.683, 8.129, 11.738], [6.561, 1.567, 1.636], [12.902, 0.997, 8.858], [8.397, 11.823, 10.865], [1.989, 2.561, 13.118], [13.035, 2.127, 6.621], [5.5, 0.797, 3.748], [12.944, 12.194, 7.603], [0.969, 9.683, 9.609], [11.909, 9.231, 9.313], [9.569, 1.701, 5.613], [5.504, 8.865, 13.271], [0.034, 4.108, 12.957], [7.549, 2.911, 4.907], [5.28, 8.909, 9.99], [3.313, 5.483, 3.8], [0.121, 6.496, 8.417]], "Sb": [[4.323, 5.954, 8.34], [13.12, 4.677, 2.188], [6.858, 7.077, 2.75], [1.796, 13.072, 3.829], [9.936, 10.216, 6.025], [6.274, 10.485, 4.667], [4.507, 11.37, 12.92], [1.202, 8.961, 3.008], [3.041, 0.54, 6.841], [6.283, 3.638, 11.992], [9.615, 2.632, 9.856], [2.813, 2.832, 10.554], [10.029, 13.174, 0.393], [0.708, 12.344, 1.081], [8.423, 5.307, 5.795], [10.276, 5.264, 12.734], [11.837, 6.648, 5.033], [9.031, 8.675, 12.983], [6.408, 1.061, 8.466]], "Se": [[6.246, 6.653, 5.222], [12.352, 0.05, 5.574], [7.53, 10.134, 6.937], [10.683, 12.648, 11.296], [11.396, 7.612, 12.865], [8.728, 0.287, 7.296], [1.79, 3.682, 3.416], [8.056, 9.35, 3.078], [11.763, 11.295, 1.333], [7.408, 12.695, 3.848], [7.823, 11.784, 13.222], [10.911, 3.337, 6.949], [5.255, 3.505, 1.061], [10.81, 4.907, 10.212], [2.107, 7.297, 4.821], [1.229, 6.873, 1.028], [4.223, 5.859, 11.049], [9.86, 5.608, 3.668], [12.249, 2.034, 2.408], [4.828, 11.25, 10.32], [7.913, 6.343, 12.493], [8.539, 2.422, 12.387], [1.968, 10.54, 13.061], [8.678, 9.48, 10.491], [4.823, 12.205, 7.098], [1.02, 7.401, 10.451], [10.157, 7.734, 6.752], [1.872, 0.517, 9.433], [11.999, 8.64, 3.448], [7.421, 3.575, 8.845], [8.381, 2.805, 2.651], [1.682, 10.845, 5.004], [4.036, 12.661, 2.5], [4.624, 2.537, 7.19], [1.988, 5.129, 7.607], [3.956, 8.495, 8.01], [4.868, 1.43, 11.225]]}}, "run_times": ["a learned potential's quench at 0.5 K/ps in LAMMPS, 4 melts to a run, 4 runs (400 atoms): 4,944 to 6,389 s each on 4 vCPUs (AMD EPYC).", "a learned potential's quench of 6 small cells in LAMMPS (79 atoms): 251 s on 4 vCPUs (Intel Xeon).", "r²SCAN-D3 relaxation, 6 runs (79 to 80 atoms): 182 to 438 s each on 16 vCPUs (AMD EPYC).", "r²SCAN-D3 single point, 6 runs (79 to 80 atoms): 9 to 16 s each on 16 vCPUs (AMD EPYC).", "HSE06 single point, 6 runs (79 to 80 atoms): 28 to 82 s each on 16 vCPUs (AMD EPYC, Intel Xeon)."]}